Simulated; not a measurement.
{"formula": "Ti6AuSb", "space_group": "Pm-3", "property": "magnetic ground state among collinear orders", "method": {"name": "r²SCAN", "program": "dft", "known_error": "On metals with no moment on V to Ni or in an f shell in our tests, it told rightly whether a magnet has a net moment or is an antiferromagnet in 4 of 7, gave moments to 7 of 18 that have no magnetic order, and made weak magnets' moments several times too large. Its competing phases and elements may have used one too. Put on one zero, their energies agreed within 0.13 meV per atom in nine of ten, but about one magnetic run in fifty ended in another state."}, "notes": ["The moments are spins alone, and a site's is that within a sphere whose radius is about 0.4 of its atom's shortest bond.", "The values with spin–orbit coupling rest on a further run, with no atom moved and the spins started along c. All the others leave it out."], "caution": "Some of these results are doubtful; see the notes after them.", "values": {"magnetic_order": "antiferromagnetic", "kind_of_order_is_decided_in_this_method": false, "net_moment_μB_per_formula_unit": 0.0, "site_moments_μB": {"Ti": [0.21, -0.21]}, "with_spin_orbit": {"sizes_of_spin_moments_μB": {"Ti": 0.18}}, "without_it_on_the_same_k_points": {"sizes_of_spin_moments_μB": {"Ti": 0.19}}, "list_of_orders": [{"order": "the ground state's order (spins opposed in all of the Ti–Ti pairs at 2.64 Å and half at 3.15 Å)", "energy_meV_per_magnetic_atom": -0.5}, {"order": "spins opposed in all of the Ti–Ti pairs at 2.64 Å (0.3 μB on only 1/3 of the Ti)", "energy_meV_per_magnetic_atom": -0.4}, {"order": "no moments", "energy_meV_per_magnetic_atom": 0}]}, "structure": {"cell": {"a": 5.142}, "sites": [["Ti", "6f", 0.2431, 0, 0.5], ["Au", "1a", 0, 0, 0], ["Sb", "1b", 0.5, 0.5, 0.5]], "relaxed_in": "r²SCAN", "starting_structure": "a calculated one from the Open Quantum Materials Database"}, "ground_state": {"method": "r²SCAN", "program": "dft", "energy_above_hull_meV_per_atom": 1}, "notes_on_the_results": {"notes": ["By their coarse meshes of k-points, the list's energies can be several meV off.", "The magnetic order is undecided, since the lowest states are too close to rank with confidence. The values are for one of them. Spins are parallel out to 2.50 Å, and opposed in all of the Ti–Ti pairs at 2.64 Å and in half at 3.15 Å. The spins form (111) layers 1.5 Å apart, two up and two down. Only some starts reach its moments, and DFT often gives such a metal moments that the real one lacks, so this one's may not be real.", "This is the lowest state found from 11 collinear starts. The list's distances and energies, per Ti, are from rougher runs with fewer k-points, on the structure relaxed from parallel spins. With the full k-points, and relaxed only where that promised a gain, this state lies 0.7 meV per Ti below the state without moments. Relaxing this order promised next to no gain, so its structure is the one to which the parallel start relaxed."]}}